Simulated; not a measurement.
{"formula": "BiSn3Se6", "space_group": "P2_1/m", "property": "relaxed structure and formation energy", "method": {"name": "r²SCAN+rVV10", "program": "dft", "known_error": "On layered crystals in our tests, it missed measured formation enthalpies by 0.08 eV per atom and volumes by 1.9% on average. Its competing phases and elements may have used any of our builds. Put on one zero, their energies agreed within 0.13 meV per atom in nine of ten, but about one magnetic run in fifty ended in another state."}, "notes": ["The values with spin–orbit coupling rest on a further run, with no atom moved. All the others leave it out. In our tests on four compounds of Pb, formation energies lay 0.12 eV per atom below measured enthalpies on average without the coupling, and 0.03 below with it.", "The hull is built from a list of measured and predicted phases of these elements, in the same method. Most of those were relaxed by a learned potential and then loosely by DFT, which in a few left the potential's cell as it was.", "Without spin–orbit coupling, which lowers free atoms of Tl, Pb, Bi and Po, the cohesive energy is too high.", "The states at the Fermi level are averaged over about 0.1 eV.", "A label such as Sn1 counts that element's sites, in the structure's order.", "The formation energy is relative to rhombohedral Bi, grey Sn and trigonal Se.", "Our list of phases has no other structure of this formula, so none was compared."], "values": {"formation_energy_eV_per_atom": -0.384, "energy_above_hull_meV_per_atom": 69, "cohesive_energy_eV_per_atom": 3.3, "band_gap_eV": 0.0, "states_at_fermi_level_per_eV_per_atom": 0.17, "unenhanced_sommerfeld_coefficient_mJ_per_K2_per_mol_of_atoms": 0.4, "density_g_per_cm3": 6.27, "volume_Å3_per_atom": 27.51, "magnetic_order": "none", "formation_energy_with_spin_orbit_eV_per_atom": -0.362, "band_gap_with_spin_orbit_eV": 0.0, "states_at_fermi_level_with_spin_orbit_per_eV_per_atom": 0.17, "dimensions_of_bonding": 2, "is_polar": false, "nearest_neighbours_Å": {"Sn–Se": 2.69, "Bi–Se": 2.81}, "neighbours": {"Bi": "7 Se at 2.81 to 3.33 Å", "Sn1": "6 Se (3 at 2.72 and 3 at 2.76 Å) [SnSe₆ octahedron]", "Sn2": "6 Se (3 at 2.69 to 2.79 and 3 at 3.35 to 3.43 Å)", "Sn3": "6 Se at 2.71 to 2.91 Å [SnSe₆ octahedron, angles 87 to 94°]", "Se1 and Se2": "3 Sn at 2.69 to 2.73 Å", "Se3": "4 Sn (2 at 2.72, 1 at 2.76 and 1 at 3.35 Å)", "Se4": "3 Sn (1 at 2.79 and 2 at 3.43 Å) and 2 Bi at 2.81 Å", "Se5": "3 Sn (2 at 2.76 and 1 at 2.91 Å) and 2 Bi at 3.33 Å", "Se6": "2 Sn at 2.81 Å and 3 Bi (2 at 3.01 and 1 at 3.20 Å)"}, "shortest_distances_of_other_pairs_Å": {"Bi–Bi": 3.9, "Sn–Sn": 3.9}, "lowest_mixture_of_other_formulas": [{"formula": "SnSe2", "space_group": "P-3m1", "share_of_atoms": 0.45, "formation_energy_eV_per_atom": -0.443, "structure_is_from": "the Materials Project"}, {"formula": "SnSe", "space_group": "Pnma", "share_of_atoms": 0.3, "formation_energy_eV_per_atom": -0.478, "structure_is_from": "the Materials Project"}, {"formula": "Bi2Se3", "space_group": "R-3m", "share_of_atoms": 0.25, "formation_energy_eV_per_atom": -0.439, "structure_is_from": "the Materials Project"}], "energy_above_that_mixture_meV_per_atom": 69}, "structure": {"cell": {"a": 11.382, "b": 3.9, "c": 13.359, "beta": 111.9}, "sites": [["Bi", "2e", 0.2165, 0.25, 0.0453], ["Sn", "2e", 0.345, 0.25, 0.4185], ["Sn", "2e", 0.6224, 0.25, 0.1894], ["Sn", "2e", 0.9708, 0.25, 0.733], ["Se", "2e", 0.1059, 0.25, 0.419], ["Se", "2e", 0.207, 0.25, 0.7249], ["Se", "2e", 0.5919, 0.25, 0.4289], ["Se", "2e", 0.6184, 0.25, 0.9794], ["Se", "2e", 0.7174, 0.25, 0.7385], ["Se", "2e", 0.9678, 0.25, 0.1035]], "relaxed_in": "r²SCAN+rVV10", "before_relaxation": {"source": "a calculated one from the Alexandria database", "space_group": "P2_1/m", "cell": {"a": 12.062, "b": 3.977, "c": 13.572, "beta": 115.42}, "sites": [["Bi", "2e", 0.2116, 0.25, 0.052], ["Sn", "2e", 0.3461, 0.25, 0.4263], ["Sn", "2e", 0.6358, 0.25, 0.1697], ["Sn", "2e", 0.9649, 0.25, 0.732], ["Se", "2e", 0.1164, 0.25, 0.4234], ["Se", "2e", 0.1974, 0.25, 0.7381], ["Se", "2e", 0.575, 0.25, 0.4192], ["Se", "2e", 0.6203, 0.25, 0.9587], ["Se", "2e", 0.7292, 0.25, 0.7368], ["Se", "2e", 0.9708, 0.25, 0.0976]]}}, "notes_on_the_results": {"notes": ["DFT reaches this structure both by itself and after a learned potential has taken the relaxation's first steps. No distortion of lower symmetry was looked for, except any that an order of spins or orbitals brings, so the crystal may be unstable against one.", "Through its 7 Se, Bi shares faces with 2 Bi, edges with 2 Bi and 5 Sn, and corners with 8 Sn. Through its 6 Se, Sn1 shares edges with 1 Bi and 6 Sn, and corners with 2 Bi and 3 Sn (Sn–Se–Sn 115 to 129°). Through its 6 Se, Sn2 shares edges with 1 Bi and 4 Sn, and corners with 4 Bi and 5 Sn (Sn–Se–Sn 115 to 129°). Through its 6 Se, Sn3 shares edges with 3 Bi and 4 Sn, and corners with 2 Bi and 2 Sn (Sn–Se–Sn 123°).", "The strongest bonds, judged by their lengths, form layers, and the shortest contact between those is Sn–Se at 3.35 Å.", "No moments survive from a start with parallel spins.", "Its electrons could fill whole bands, but these overlap the next by at least 1.20 eV."]}, "run_times": {"relaxation_and_ground_state": ["The learned potential PET-MAD, first guess at the structure, which DFT may not use (20 atoms): 14 s on 4 vCPUs (Intel Xeon).", "r²SCAN+rVV10 single point, 4 runs (20 atoms): from 13 s (18 k-points, spin-polarised) to 21 s (70 k-points, light settings) on 16 vCPUs (Intel Xeon), summing to 69 s.", "r²SCAN+rVV10 relaxation, 4 runs (20 atoms): from 21 s (36 k-points, 5 steps) to 2.1 min (168 k-points, 9 steps) on 16 vCPUs (Intel Xeon), summing to 4.3 min.", "r²SCAN+rVV10 single point with band energies (20 atoms, 84 k-points, bands at 148 k-points): 70 s on 16 vCPUs (Intel Xeon).", "r²SCAN+rVV10 single point with density of states (20 atoms, 48 k-points, 384-point k-mesh for the density of states): 47 s on 16 vCPUs (Intel Xeon).", "r²SCAN+rVV10+SOC single point with density of states (20 atoms, 48 k-points, 384-point k-mesh for the density of states): 2.6 min on 16 vCPUs (Intel Xeon).", "Together these used 2.7 vCPU-hours."]}}